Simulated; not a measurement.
{"formula": "CeZrV2O6", "space_group": "R3", "property": "electric field gradients and quadrupole couplings", "method": {"name": "r²SCAN+U (U = 1 eV on Ce and 1 eV on V)", "program": "dft", "known_error": "In our tests on 74 crystals, none a known magnet or with a U, 83 quadrupole couplings lay typically 10% from the measured ones, but small ones can be far off, and in four salts with nearly degenerate d orbitals Fe's Mössbauer splittings were mostly 1.6 to 3 times too large."}, "notes": ["The gradients are for atoms at rest. Vzz is the tensor's principal value of largest size. A coupling is the size of eQVzz/h, for the isotope's tabulated quadrupole moment Q (Stone, IAEA, INDC(NDS)-0833, 2021). A site's number counts its element's sites in the structure's order.", "Spin–orbit coupling is left out, which can move the gradients at and beside Ce. In our tests it moved some heavy elements' by next to nothing, and Bi's in Bi₂Se₃ by over half.", "The gradients are those of the magnetic state, whose order, uneven filling of the orbitals or slight distortion can give a site a gradient or an asymmetry that the structure's symmetry forbids. Where it makes a site's atoms differ, the largest is given. An NQR line leaves out the hyperfine field of that order, which would split it.", "The remaining notes are on the crystal's structure and ground state.", "In our tests on oxides, the gap in r²SCAN with a U missed measured ones by 0.5 eV on average, and was about as often too wide as too narrow.", "r²SCAN+U can choose the wrong magnetic order, or give one to a crystal that really has none."], "caution": "Some of these results are doubtful; see the notes after them.", "values": {"sites": {"Ce": {"Vzz_1e21_V_per_m2": null}, "Zr": {"Vzz_1e21_V_per_m2": 8.46, "asymmetry": 0.0, "isotope": "91Zr", "quadrupole_coupling_size_MHz": 36.0, "highest_NQR_line_MHz": 10.8}, "V1": {"Vzz_1e21_V_per_m2": -0.3, "asymmetry": 0.0, "Vzz_axis": "along c", "isotope": "51V", "quadrupole_coupling_size_MHz": 0.378, "highest_NQR_line_MHz": 0.081}, "V2": {"Vzz_1e21_V_per_m2": 8.0, "asymmetry": 0.0, "Vzz_axis": "along c", "isotope": "51V", "quadrupole_coupling_size_MHz": 10.1, "highest_NQR_line_MHz": 2.16}, "O1": {"Vzz_1e21_V_per_m2": -1.51, "asymmetry": 0.99, "isotope": "17O", "quadrupole_coupling_size_MHz": 0.937, "highest_NQR_line_MHz": 0.248}, "O2": {"Vzz_1e21_V_per_m2": -2.71, "asymmetry": 0.99, "isotope": "17O", "quadrupole_coupling_size_MHz": 1.68, "highest_NQR_line_MHz": 0.445}}}, "structure": {"cell": {"a": 5.428, "c": 14.36}, "sites": [["Ce", "3a", 0, 0, 0], ["Zr", "3a", 0, 0, 0.4813], ["V", "3a", 0, 0, 0.2732], ["V", "3a", 0, 0, 0.7781], ["O", "9b", 0.0148, 0.3133, 0.8654], ["O", "9b", 0.0188, 0.5982, 0.0414]], "relaxed_in": "r²SCAN+U (U = 1 eV on Ce and 1 eV on V)", "starting_structure": "a calculated one from the Alexandria database"}, "ground_state": {"method": "r²SCAN+U", "program": "dft", "energy_above_hull_meV_per_atom": 66, "magnetic_order": "antiferromagnetic"}, "notes_on_the_results": {"notes": ["In 10²¹ V/m², Vzz comes out as +13.6 (asymmetry 0.00) at Ce. That isn't given as a value, since the f shell may be partly filled, and this calculation can't be relied on for which of its orbitals are filled.", "By Löwdin's projections, V1's d orbitals hold 3.53 electrons, and dxy + dx²−y² − (dxz + dyz)/2 − dz² is +0.03, with z along the axis of Vzz; V2's d orbitals hold 3.31 electrons, and dxy + dx²−y² − (dxz + dyz)/2 − dz² is +0.49, with z along the axis of Vzz. These counts move charge from anions to cations, so they compare only between sites with like neighbours, and to about 0.03 electron. A positive imbalance makes Vzz more positive, but uneven p orbitals, which aren't counted, often outweigh it.", "Where the asymmetry is near 1, Vzz's sign and axis say little.", "The remaining notes are on the crystal's structure and ground state.", "Against the structure on which the magnetic orders were first compared, the lowest one's relaxation shifts atoms by up to 0.11 Å.", "The electrons with a U may settle in several states, and this is the lowest that a search found in this cell."]}, "run_times": {"this_property": ["r²SCAN+U single point with electric field gradients (20 atoms, 196 k-points, spin-polarised): 73 s on 16 vCPUs (Intel Xeon).", "r²SCAN+U single point (20 atoms, 196 k-points, spin-polarised): 58 s on 16 vCPUs (Intel Xeon).", "Together these used 35 vCPU-minutes."]}}